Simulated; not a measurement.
{"material": "amorphous Be₀.₈Hf₀.₂O₁.₂ on InGaAs₂", "family": "amorphous insulators on silicon, germanium and other cubic channels", "design": {"channel": "InGaAs2", "host": "Be", "guest": "Hf", "share": 0.2, "nitrogen": 0}, "what": "one periodic stack of amorphous Be₀.₈Hf₀.₂O₁.₂ and InGaAs₂(001), with two interfaces", "formula": "Be68Ga24Hf17In24As40O114", "method": "A stack is periodic, with two abrupt interfaces on InGaAs₂(001), and has no native oxide, interlayer, hydrogen or fixed charge. Both of the channel's faces end in Ga and In. The insulator has just enough extra anions to take the electrons of the faces' cut bonds. The channel is an unstrained, ordered cell of eight atoms, and not a random alloy. The insulator was melted and quenched between the faces by the learned potential PET-MAD, with every mass set to 25 u, under restraints that keep the channel whole, its back bonds free of anions, the anions apart and the film unpolarised. Then r²SCAN relaxed it for up to about eight steps at one k-point, with the channel's inner planes held, and lined up the two sides by the potentials at their atoms. The insulator's edges are medians over 6 cells of the glass alone, which PET-MAD quenched and r²SCAN relaxed. They are from PBE0 with 1/ε∞ of exact exchange, in one snapshot of PET-MAD's zero-point and 300 K vibrations. The channel's edges are HSE06's at r²SCAN's lattice, with the valence edge raised as spin–orbit coupling raises r²SCAN's. The code is our DFT code, but for the channel's lattice and spin–orbit shift and the glass's ε∞, which are VASP's.", "check_against_measurements": {"summary": "This method failed its check, against internal photoemission from one group on 12 channels and photoemission from seven groups on silicon. Between channels, a change in the insulator's conduction edge over the channel's valence edge was 0.68 eV off (root mean square), where 0.5 was allowed and predicting no change gives 0.70. A change of insulator was 0.69 eV off for electrons, against 0.64, and 0.87 for holes, against 0.92. Without silica, both were about twice as far off as predicting no change. Against internal photoemission, the conduction edges of insulators other than silica lay 0.5 eV too low on silicon, on average, and 0.5 eV too high on germanium. Barriers for holes were 0.7 eV too high on average, and Al₂O₃'s and HfO₂'s on silicon 0.9 to 2.3 eV too high. Nine of the alloy channels weren't compared, SiGe among them. The channel's gap, which the barrier for electrons subtracts, is unchecked, as are the density, the permittivity and the bonds.", "properties": {}}, "caveats": ["The potential feels no long-range field, and it sets where the ions near the interface end up, and so the interface's dipole. Melting eight pairs again in r²SCAN moved their mean barriers by up to 0.7 eV, and the standard errors leave that out.", "A stack has a gap if r²SCAN gives it over 0.3 eV at its one k-point. The others are averaged in, and the mean is unsound if they are the majority.", "By our own rule, a cell is partly crystallised if its cations' strongest Bragg peak is over half a perfect crystal's. Glassy ones have 0.15 to 0.4 of it, and some lie between.", "The hybrid's gaps of these glasses can miss those of real films by about 2 eV either way. Silica's is 9.9 eV against a measured 8.9 (Afanas'ev and Stesmans, 2000)."], "this_stack": {"electron_barrier_ev": 3.372, "hole_barrier_ev": 3.522, "r2scan_gap_at_one_k_point_ev": 1.556}, "mean_of_all_stacks": {"electron_barrier_ev": 3.637, "hole_barrier_ev": 3.256, "percent_with_a_gap": 100.0}, "partly_crystallised": false, "strongest_bragg_peak_of_the_cations": 0.155, "mean_atom_of_the_channel_faces": {"bonds_to_insulator_anions": 2.188, "bonds_to_insulator_cations": 0.25, "bonds_along_the_face": 0.0, "share_with_under_four_bonds": 0.0}, "largest_force_left_ev_angstrom": 0.073, "quench_ps": 14.4, "structure_from_learned_potential": {"lattice_angstrom": [[11.782, 0.0, 0.0], [0.0, 11.782, 0.0], [0.0, 0.0, 32.099]], "sites_fractional": [["Ga", 0.0119, 0.0057, 0.4408], ["In", 0.2063, 0.2241, 0.4637], ["Ga", 0.9746, 0.5439, 0.4671], ["In", 0.2972, 0.7969, 0.4565], ["Ga", 0.5152, 0.0171, 0.4441], ["In", 0.7434, 0.2333, 0.4617], ["Ga", 0.5287, 0.5594, 0.4579], ["In", 0.7716, 0.7621, 0.4654], ["As", 0.0997, 0.3864, 0.4223], ["As", 0.3769, 0.1457, 0.4131], ["As", 0.1358, 0.875, 0.4053], ["As", 0.3904, 0.6414, 0.4102], ["As", 0.6179, 0.3863, 0.4205], ["As", 0.8826, 0.1371, 0.4085], ["As", 0.6328, 0.8754, 0.4114], ["As", 0.8785, 0.6374, 0.4098], ["Ga", 0.0048, 0.2621, 0.3677], ["In", 0.2618, 0.0127, 0.3639], ["Ga", 0.0053, 0.753, 0.3656], ["In", 0.2461, 0.4985, 0.3709], ["Ga", 0.5022, 0.2631, 0.3691], ["In", 0.7549, 0.0038, 0.3648], ["Ga", 0.5095, 0.7576, 0.3652], ["In", 0.7486, 0.4992, 0.368], ["As", 0.1151, 0.125, 0.3212], ["As", 0.385, 0.375, 0.3212], ["As", 0.1151, 0.625, 0.3212], ["As", 0.385, 0.875, 0.3212], ["As", 0.6151, 0.125, 0.3212], ["As", 0.885, 0.375, 0.3212], ["As", 0.6151, 0.625, 0.3212], ["As", 0.885, 0.875, 0.3212], ["Ga", 0.0, 0.0, 0.2753], ["In", 0.25, 0.25, 0.2753], ["Ga", 0.0, 0.5, 0.2753], ["In", 0.25, 0.75, 0.2753], ["Ga", 0.5, 0.0, 0.2753], ["In", 0.75, 0.25, 0.2753], ["Ga", 0.5, 0.5, 0.2753], ["In", 0.75, 0.75, 0.2753], ["As", 0.1151, 0.375, 0.2294], ["As", 0.385, 0.125, 0.2294], ["As", 0.1151, 0.875, 0.2294], ["As", 0.385, 0.625, 0.2294], ["As", 0.6151, 0.375, 0.2294], ["As", 0.885, 0.125, 0.2294], ["As", 0.6151, 0.875, 0.2294], ["As", 0.885, 0.625, 0.2294], ["Ga", 0.0, 0.25, 0.1835], ["In", 0.25, 0.0, 0.1835], ["Ga", 0.0, 0.75, 0.1835], ["In", 0.25, 0.5, 0.1835], ["Ga", 0.5, 0.25, 0.1835], ["In", 0.75, 0.0, 0.1835], ["Ga", 0.5, 0.75, 0.1835], ["In", 0.75, 0.5, 0.1835], ["As", 0.1151, 0.125, 0.1376], ["As", 0.385, 0.375, 0.1376], ["As", 0.1151, 0.625, 0.1376], ["As", 0.385, 0.875, 0.1376], ["As", 0.6151, 0.125, 0.1376], ["As", 0.885, 0.375, 0.1376], ["As", 0.6151, 0.625, 0.1376], ["As", 0.885, 0.875, 0.1376], ["Ga", 0.0042, 0.9974, 0.0917], ["In", 0.2557, 0.242, 0.0939], ["Ga", 0.9977, 0.5036, 0.0931], ["In", 0.2583, 0.7435, 0.0919], ["Ga", 0.5039, 0.9974, 0.0948], ["In", 0.7547, 0.2465, 0.0902], ["Ga", 0.507, 0.4993, 0.0934], ["In", 0.7617, 0.7401, 0.0913], ["As", 0.1345, 0.3895, 0.0539], ["As", 0.3853, 0.1104, 0.0493], ["As", 0.1344, 0.8818, 0.05], ["As", 0.4073, 0.6287, 0.0448], ["As", 0.6203, 0.3827, 0.0473], ["As", 0.8939, 0.1206, 0.0425], ["As", 0.6397, 0.8924, 0.0503], ["As", 0.8859, 0.6135, 0.0417], ["Ga", 0.0169, 0.269, 0.0119], ["In", 0.284, 0.9721, 0.9964], ["Ga", 0.0237, 0.7464, 0.01], ["In", 0.2893, 0.4809, 0.0042], ["Ga", 0.4924, 0.2506, 0.0113], ["In", 0.7267, 0.0337, 0.9943], ["Ga", 0.5222, 0.7773, 0.0081], ["In", 0.7706, 0.4623, 0.9918], ["Hf", 0.2882, 0.8318, 0.8614], ["O", 0.3828, 0.2636, 0.8844], ["O", 0.5587, 0.5946, 0.8893], ["Be", 0.7454, 0.7518, 0.844], ["O", 0.4305, 0.6414, 0.6915], ["O", 0.3761, 0.3261, 0.9812], ["O", 0.613, 0.7218, 0.6577], ["Be", 0.8237, 0.4094, 0.5339], ["Hf", 0.9852, 0.348, 0.9251], ["O", 0.6404, 0.2039, 0.821], ["O", 0.6413, 0.5103, 0.6352], ["Be", 0.0505, 0.0701, 0.5277], ["Be", 0.3728, 0.3312, 0.5476], ["Be", 0.8718, 0.0706, 0.8236], ["O", 0.8085, 0.8108, 0.6261], ["O", 0.7712, 0.0153, 0.7967], ["O", 0.0312, 0.8832, 0.6318], ["Be", 0.28, 0.0217, 0.9171], ["O", 0.2107, 0.308, 0.6984], ["Be", 0.4585, 0.668, 0.877], ["O", 0.6802, 0.8241, 0.8083], ["Be", 0.0261, 0.9701, 0.673], ["O", 0.1319, 0.3374, 0.8861], ["O", 0.0007, 0.0303, 0.8161], ["Be", 0.494, 0.7788, 0.5846], ["O", 0.5884, 0.8732, 0.6002], ["O", 0.574, 0.0167, 0.7735], ["O", 0.8709, 0.2159, 0.699], ["O", 0.9706, 0.9191, 0.7127], ["O", 0.1046, 0.4975, 0.6855], ["Hf", 0.766, 0.2621, 0.8639], ["Hf", 0.2633, 0.2863, 0.9324], ["O", 0.5963, 0.2218, 0.5469], ["Hf", 0.5399, 0.4937, 0.8336], ["Be", 0.6439, 0.5991, 0.6706], ["O", 0.9026, 0.3709, 0.575], ["O", 0.8763, 0.2226, 0.9131], ["Be", 0.8961, 0.9047, 0.6294], ["Be", 0.6473, 0.9556, 0.8149], ["O", 0.6952, 0.4329, 0.5582], ["Be", 0.474, 0.813, 0.9363], ["Be", 0.5571, 0.9918, 0.5869], ["O", 0.8531, 0.443, 0.7458], ["O", 0.7054, 0.3658, 0.6865], ["Be", 0.2865, 0.4313, 0.6091], ["Be", 0.8569, 0.1483, 0.6576], ["O", 0.6337, 0.583, 0.7189], ["O", 0.5952, 0.7569, 0.9517], ["Be", 0.1838, 0.7616, 0.7789], ["O", 0.3517, 0.0315, 0.6565], ["O", 0.3558, 0.8713, 0.8055], ["Be", 0.2811, 0.8222, 0.5481], ["O", 0.0396, 0.1881, 0.5513], ["Be", 0.8107, 0.4355, 0.6997], ["Be", 0.5786, 0.1169, 0.5211], ["Be", 0.4062, 0.9485, 0.6889], ["Be", 0.662, 0.5719, 0.588], ["O", 0.3743, 0.144, 0.7274], ["O", 0.9795, 0.6599, 0.6393], ["Be", 0.9109, 0.6938, 0.7949], ["Be", 0.8608, 0.6895, 0.6176], ["O", 0.5715, 0.6603, 0.571], ["O", 0.8533, 0.4173, 0.8833], ["Hf", 0.137, 0.6048, 0.9274], ["O", 0.9305, 0.8931, 0.4686], ["O", 0.3031, 0.4651, 0.6568], ["Be", 0.2758, 0.61, 0.8428], ["O", 0.4211, 0.8632, 0.9762], ["O", 0.3548, 0.9109, 0.7296], ["O", 0.6476, 0.3968, 0.8673], ["Be", 0.8481, 0.9539, 0.7007], ["O", 0.4125, 0.8181, 0.5467], ["O", 0.1053, 0.2641, 0.9624], ["O", 0.6289, 0.6108, 0.8003], ["O", 0.9892, 0.5161, 0.9377], ["Be", 0.7277, 0.2408, 0.7048], ["Be", 0.6722, 0.8093, 0.6275], ["Hf", 0.7759, 0.3847, 0.6162], ["O", 0.6346, 0.6567, 0.4861], ["O", 0.1295, 0.8936, 0.8627], ["O", 0.5563, 0.1033, 0.6139], ["Be", 0.6833, 0.1156, 0.7839], ["O", 0.3801, 0.2433, 0.5877], ["O", 0.8675, 0.742, 0.5243], ["O", 0.8851, 0.8079, 0.7745], ["O", 0.1371, 0.0471, 0.6769], ["Hf", 0.0513, 0.8844, 0.9245], ["O", 0.1936, 0.7219, 0.6571], ["O", 0.6382, 0.1698, 0.9028], ["O", 0.4665, 0.3251, 0.6843], ["O", 0.6069, 0.1697, 0.9828], ["O", 0.2111, 0.4934, 0.8225], ["Be", 0.6986, 0.0362, 0.8919], ["Be", 0.3835, 0.2814, 0.8356], ["O", 0.741, 0.9267, 0.7252], ["O", 0.2052, 0.8222, 0.5096], ["O", 0.049, 0.5419, 0.8613], ["Be", 0.6511, 0.527, 0.7617], ["O", 0.2567, 0.669, 0.89], ["Hf", 0.4887, 0.1151, 0.8703], ["O", 0.4433, 0.5952, 0.5062], ["O", 0.418, 0.9242, 0.475], ["Be", 0.4824, 0.7086, 0.6544], ["O", 0.5297, 0.9839, 0.6929], ["Be", 0.3761, 0.8016, 0.7582], ["O", 0.3269, 0.4615, 0.5672], ["Hf", 0.2652, 0.6111, 0.6982], ["Be", 0.6468, 0.2924, 0.7839], ["Be", 0.1756, 0.3984, 0.6603], ["O", 0.2185, 0.9151, 0.9363], ["O", 0.1937, 0.701, 0.8208], ["O", 0.4806, 0.3882, 0.5268], ["O", 0.2908, 0.12, 0.9471], ["O", 0.722, 0.2227, 0.7538], ["Be", 0.4538, 0.9187, 0.521], ["O", 0.8143, 0.0707, 0.8694], ["Be", 0.6455, 0.2386, 0.9445], ["O", 0.0386, 0.95, 0.5488], ["O", 0.8808, 0.0164, 0.6567], ["O", 0.174, 0.3498, 0.6149], ["Hf", 0.4856, 0.1466, 0.6729], ["O", 0.6533, 0.1554, 0.6806], ["Be", 0.6877, 0.8368, 0.9268], ["O", 0.2642, 0.2658, 0.5227], ["Be", 0.5969, 0.352, 0.5428], ["Be", 0.5507, 0.6565, 0.5244], ["O", 0.2367, 0.4664, 0.9427], ["O", 0.842, 0.2866, 0.5108], ["O", 0.7486, 0.5639, 0.93], ["O", 0.6166, 0.1087, 0.4751], ["O", 0.9976, 0.0339, 0.9186], ["O", 0.2171, 0.0744, 0.7796], ["O", 0.872, 0.5193, 0.5111], ["Be", 0.0702, 0.7542, 0.642], ["Be", 0.6185, 0.9727, 0.727], ["O", 0.0509, 0.1684, 0.7518], ["O", 0.438, 0.79, 0.8926], ["Be", 0.9895, 0.861, 0.7537], ["Be", 0.7811, 0.8907, 0.7718], ["Be", 0.5835, 0.3797, 0.6609], ["Be", 0.2763, 0.7735, 0.623], ["Be", 0.8444, 0.621, 0.5411], ["O", 0.2675, 0.7173, 0.7459], ["O", 0.7092, 0.9625, 0.9347], ["O", 0.8811, 0.4681, 0.6611], ["O", 0.1862, 0.0571, 0.5981], ["O", 0.6151, 0.4141, 0.7813], ["Be", 0.1305, 0.4377, 0.8556], ["O", 0.876, 0.2247, 0.8156], ["Hf", 0.2005, 0.146, 0.7208], ["Be", 0.5278, 0.6641, 0.7233], ["Be", 0.9324, 0.2673, 0.547], ["O", 0.4073, 0.6153, 0.8367], ["Be", 0.6668, 0.1815, 0.6307], ["Hf", 0.0241, 0.8076, 0.5085], ["O", 0.9072, 0.3512, 0.9839], ["Hf", 0.893, 0.597, 0.8904], ["O", 0.1437, 0.6758, 0.9816], ["O", 0.4039, 0.7592, 0.6236], ["O", 0.2126, 0.8362, 0.5888], ["Be", 0.4172, 0.4996, 0.5363], ["Be", 0.0702, 0.9194, 0.8215], ["O", 0.5033, 0.7511, 0.7572], ["O", 0.2743, 0.4699, 0.7414], ["Be", 0.0864, 0.091, 0.7885], ["O", 0.7992, 0.6068, 0.5874], ["Be", 0.1167, 0.9334, 0.5888], ["Be", 0.7099, 0.4428, 0.9084], ["Be", 0.652, 0.6544, 0.916], ["O", 0.006, 0.6065, 0.782], ["O", 0.5237, 0.0122, 0.5409], ["Be", 0.5187, 0.2185, 0.5881], ["Be", 0.9699, 0.4941, 0.7613], ["O", 0.4159, 0.161, 0.8173], ["Be", 0.5963, 0.7342, 0.7893], ["O", 0.0503, 0.3897, 0.759], ["O", 0.5991, 0.3012, 0.6209], ["Hf", 0.2002, 0.2175, 0.5775], ["O", 0.0951, 0.0851, 0.4818], ["Be", 0.231, 0.0353, 0.6418], ["Be", 0.1003, 0.5963, 0.8185], ["Be", 0.9905, 0.5404, 0.6607], ["O", 0.9633, 0.8531, 0.9758], ["O", 0.4004, 0.3931, 0.8129], ["O", 0.359, 0.0022, 0.88], ["O", 0.0979, 0.8576, 0.7797], ["O", 0.6023, 0.9913, 0.8593], ["O", 0.0046, 0.721, 0.9065], ["Be", 0.9045, 0.1005, 0.9023], ["Hf", 0.9131, 0.2722, 0.7562], ["O", 0.0653, 0.6563, 0.4859], ["Be", 0.1493, 0.4136, 0.7279], ["O", 0.7275, 0.7558, 0.892], ["Be", 0.3486, 0.3767, 0.6911], ["Be", 0.3004, 0.4532, 0.7896], ["O", 0.7958, 0.2098, 0.6219], ["O", 0.6861, 0.3602, 0.9452], ["Hf", 0.3876, 0.0274, 0.7757], ["O", 0.8442, 0.6675, 0.835]]}, "structure_after_r2scan": {"lattice_angstrom": [[11.782, 0.0, 0.0], [0.0, 11.782, 0.0], [0.0, 0.0, 32.099]], "sites_fractional": [["Ga", 0.0016, 0.9957, 0.4395], ["In", 0.1924, 0.2099, 0.4631], ["Ga", 0.9667, 0.5289, 0.4664], ["In", 0.2858, 0.7892, 0.4557], ["Ga", 0.5041, 0.0093, 0.4442], ["In", 0.7323, 0.2207, 0.4604], ["Ga", 0.5174, 0.5476, 0.456], ["In", 0.7581, 0.7516, 0.4629], ["As", 0.094, 0.3776, 0.422], ["As", 0.3706, 0.1429, 0.4138], ["As", 0.1293, 0.8695, 0.404], ["As", 0.3832, 0.6367, 0.4092], ["As", 0.6107, 0.378, 0.4201], ["As", 0.877, 0.1321, 0.4077], ["As", 0.624, 0.8701, 0.4111], ["As", 0.874, 0.6298, 0.4092], ["Ga", 0.001, 0.2573, 0.3673], ["In", 0.2584, 0.0088, 0.3643], ["Ga", 0.9991, 0.7472, 0.3653], ["In", 0.2407, 0.4927, 0.3711], ["Ga", 0.4981, 0.258, 0.3689], ["In", 0.7494, 0.9977, 0.3648], ["Ga", 0.5042, 0.7532, 0.3649], ["In", 0.7435, 0.4931, 0.3682], ["As", 0.1151, 0.125, 0.3212], ["As", 0.385, 0.375, 0.3212], ["As", 0.1151, 0.625, 0.3212], ["As", 0.385, 0.875, 0.3212], ["As", 0.6151, 0.125, 0.3212], ["As", 0.885, 0.375, 0.3212], ["As", 0.6151, 0.625, 0.3212], ["As", 0.885, 0.875, 0.3212], ["Ga", 0.0, 0.0, 0.2753], ["In", 0.25, 0.25, 0.2753], ["Ga", 0.0, 0.5, 0.2753], ["In", 0.25, 0.75, 0.2753], ["Ga", 0.5, 0.0, 0.2753], ["In", 0.75, 0.25, 0.2753], ["Ga", 0.5, 0.5, 0.2753], ["In", 0.75, 0.75, 0.2753], ["As", 0.1151, 0.375, 0.2294], ["As", 0.385, 0.125, 0.2294], ["As", 0.1151, 0.875, 0.2294], ["As", 0.385, 0.625, 0.2294], ["As", 0.6151, 0.375, 0.2294], ["As", 0.885, 0.125, 0.2294], ["As", 0.6151, 0.875, 0.2294], ["As", 0.885, 0.625, 0.2294], ["Ga", 0.0, 0.25, 0.1835], ["In", 0.25, 0.0, 0.1835], ["Ga", 0.0, 0.75, 0.1835], ["In", 0.25, 0.5, 0.1835], ["Ga", 0.5, 0.25, 0.1835], ["In", 0.75, 0.0, 0.1835], ["Ga", 0.5, 0.75, 0.1835], ["In", 0.75, 0.5, 0.1835], ["As", 0.1151, 0.125, 0.1376], ["As", 0.385, 0.375, 0.1376], ["As", 0.1151, 0.625, 0.1376], ["As", 0.385, 0.875, 0.1376], ["As", 0.6151, 0.125, 0.1376], ["As", 0.885, 0.375, 0.1376], ["As", 0.6151, 0.625, 0.1376], ["As", 0.885, 0.875, 0.1376], ["Ga", 0.0031, 0.9963, 0.0919], ["In", 0.2541, 0.2427, 0.0938], ["Ga", 0.997, 0.5029, 0.0927], ["In", 0.2565, 0.7444, 0.0914], ["Ga", 0.5017, 0.9975, 0.0942], ["In", 0.7539, 0.2451, 0.0901], ["Ga", 0.5053, 0.4991, 0.0932], ["In", 0.7618, 0.7377, 0.091], ["As", 0.1275, 0.3832, 0.0524], ["As", 0.3731, 0.1005, 0.0488], ["As", 0.1269, 0.8776, 0.0486], ["As", 0.3987, 0.6208, 0.0435], ["As", 0.6098, 0.3735, 0.0471], ["As", 0.8853, 0.1109, 0.0428], ["As", 0.6305, 0.8824, 0.0501], ["As", 0.877, 0.6033, 0.0411], ["Ga", 0.0066, 0.2587, 0.0126], ["In", 0.2714, 0.9639, 0.9928], ["Ga", 0.0094, 0.7416, 0.011], ["In", 0.2863, 0.4652, 0.0032], ["Ga", 0.4823, 0.2376, 0.0113], ["In", 0.7181, 0.0202, 0.9949], ["Ga", 0.5103, 0.7696, 0.0072], ["In", 0.7545, 0.4475, 0.9903], ["Hf", 0.2611, 0.8125, 0.8625], ["O", 0.3605, 0.2462, 0.8822], ["O", 0.5413, 0.5829, 0.8862], ["Be", 0.7186, 0.7289, 0.8446], ["O", 0.4015, 0.6125, 0.6913], ["O", 0.366, 0.3106, 0.9787], ["O", 0.5734, 0.7006, 0.6627], ["Be", 0.8058, 0.3908, 0.5333], ["Hf", 0.9634, 0.329, 0.9255], ["O", 0.6056, 0.179, 0.8227], ["O", 0.6417, 0.5077, 0.6306], ["Be", 0.0304, 0.054, 0.5266], ["Be", 0.3481, 0.3124, 0.5476], ["Be", 0.8398, 0.0439, 0.8242], ["O", 0.7752, 0.7786, 0.6294], ["O", 0.7383, 0.9903, 0.7981], ["O", 0.9989, 0.8567, 0.6339], ["Be", 0.2625, 0.0064, 0.9127], ["O", 0.1832, 0.2826, 0.6964], ["Be", 0.4373, 0.652, 0.8755], ["O", 0.6501, 0.7981, 0.8096], ["Be", 0.0129, 0.9305, 0.6759], ["O", 0.1101, 0.322, 0.8866], ["O", 0.9665, 0.0037, 0.815], ["Be", 0.4702, 0.757, 0.5839], ["O", 0.5574, 0.8522, 0.6044], ["O", 0.5401, 0.9887, 0.7761], ["O", 0.8328, 0.1861, 0.6998], ["O", 0.9372, 0.8956, 0.7126], ["O", 0.0761, 0.4716, 0.6839], ["Hf", 0.7412, 0.2432, 0.865], ["Hf", 0.2459, 0.2715, 0.932], ["O", 0.5739, 0.2022, 0.5479], ["Hf", 0.5129, 0.4737, 0.8328], ["Be", 0.6244, 0.5775, 0.6692], ["O", 0.8789, 0.3506, 0.576], ["O", 0.8558, 0.2024, 0.9126], ["Be", 0.8606, 0.8766, 0.633], ["Be", 0.6167, 0.9292, 0.8174], ["O", 0.6762, 0.4111, 0.5548], ["Be", 0.456, 0.7985, 0.9353], ["Be", 0.5365, 0.9695, 0.5874], ["O", 0.8195, 0.4197, 0.746], ["O", 0.6702, 0.3417, 0.6878], ["Be", 0.2609, 0.4125, 0.6076], ["Be", 0.8144, 0.1179, 0.658], ["O", 0.6136, 0.5588, 0.7168], ["O", 0.5768, 0.7416, 0.9505], ["Be", 0.1607, 0.7421, 0.7789], ["O", 0.3296, 0.9866, 0.6536], ["O", 0.3259, 0.8431, 0.8049], ["Be", 0.2619, 0.8085, 0.5478], ["O", 0.0173, 0.1682, 0.5515], ["Be", 0.7749, 0.415, 0.7], ["Be", 0.5708, 0.0975, 0.5216], ["Be", 0.3784, 0.9137, 0.69], ["Be", 0.6523, 0.5646, 0.5855], ["O", 0.3363, 0.1095, 0.7255], ["O", 0.9516, 0.6328, 0.6391], ["Be", 0.8804, 0.6673, 0.7948], ["Be", 0.8357, 0.6644, 0.6165], ["O", 0.5576, 0.6482, 0.5692], ["O", 0.8285, 0.3981, 0.8843], ["Hf", 0.1142, 0.5872, 0.929], ["O", 0.92, 0.8804, 0.4654], ["O", 0.2774, 0.4385, 0.656], ["Be", 0.2474, 0.5914, 0.8428], ["O", 0.4089, 0.8552, 0.975], ["O", 0.3228, 0.8854, 0.7304], ["O", 0.6239, 0.3791, 0.8663], ["Be", 0.8118, 0.9283, 0.7012], ["O", 0.3929, 0.8064, 0.5462], ["O", 0.089, 0.2478, 0.9621], ["O", 0.5964, 0.5872, 0.797], ["O", 0.9671, 0.4982, 0.9378], ["Be", 0.6939, 0.2143, 0.706], ["Be", 0.6392, 0.7869, 0.6321], ["Hf", 0.7467, 0.3637, 0.6152], ["O", 0.6217, 0.6448, 0.4841], ["O", 0.1017, 0.8711, 0.8608], ["O", 0.5263, 0.083, 0.6131], ["Be", 0.6487, 0.0882, 0.7849], ["O", 0.355, 0.223, 0.5877], ["O", 0.856, 0.7248, 0.5196], ["O", 0.857, 0.7844, 0.776], ["O", 0.1171, 0.0127, 0.6788], ["Hf", 0.0335, 0.866, 0.9244], ["O", 0.1659, 0.696, 0.6561], ["O", 0.6141, 0.1521, 0.9032], ["O", 0.4321, 0.2847, 0.6841], ["O", 0.5973, 0.1546, 0.9841], ["O", 0.1825, 0.4743, 0.8227], ["Be", 0.6732, 0.0178, 0.8934], ["Be", 0.3544, 0.2628, 0.8335], ["O", 0.7082, 0.8961, 0.7277], ["O", 0.1909, 0.8133, 0.5081], ["O", 0.0195, 0.5226, 0.8606], ["Be", 0.62, 0.5013, 0.7598], ["O", 0.2283, 0.6505, 0.8896], ["Hf", 0.4703, 0.1026, 0.8661], ["O", 0.4331, 0.5739, 0.5053], ["O", 0.4073, 0.9141, 0.4744], ["Be", 0.4468, 0.6731, 0.6523], ["O", 0.502, 0.952, 0.6951], ["Be", 0.3519, 0.7762, 0.7573], ["O", 0.3057, 0.4435, 0.5662], ["Hf", 0.2377, 0.5852, 0.6988], ["Be", 0.6104, 0.2662, 0.7845], ["Be", 0.1483, 0.3763, 0.6586], ["O", 0.2047, 0.8968, 0.931], ["O", 0.1638, 0.6792, 0.8202], ["O", 0.4567, 0.3649, 0.5259], ["O", 0.2735, 0.102, 0.9444], ["O", 0.6833, 0.1942, 0.7545], ["Be", 0.4431, 0.9016, 0.52], ["O", 0.7877, 0.0519, 0.8697], ["Be", 0.6273, 0.2211, 0.9447], ["O", 0.0199, 0.9334, 0.5471], ["O", 0.826, 0.9864, 0.6567], ["O", 0.1477, 0.3309, 0.6128], ["Hf", 0.4535, 0.1059, 0.6728], ["O", 0.6182, 0.1356, 0.6794], ["Be", 0.6722, 0.8212, 0.9275], ["O", 0.2407, 0.2481, 0.5231], ["Be", 0.575, 0.3318, 0.5413], ["Be", 0.5395, 0.6376, 0.5229], ["O", 0.2187, 0.4513, 0.9435], ["O", 0.8263, 0.2675, 0.5108], ["O", 0.7248, 0.547, 0.9297], ["O", 0.6084, 0.0961, 0.4754], ["O", 0.978, 0.0132, 0.9152], ["O", 0.1817, 0.0535, 0.7807], ["O", 0.8604, 0.4982, 0.5087], ["Be", 0.0414, 0.7269, 0.642], ["Be", 0.5833, 0.9339, 0.7314], ["O", 0.0148, 0.1439, 0.7514], ["O", 0.4127, 0.7707, 0.8929], ["Be", 0.9594, 0.8373, 0.7539], ["Be", 0.7512, 0.865, 0.7738], ["Be", 0.5505, 0.3262, 0.6659], ["Be", 0.2474, 0.7435, 0.621], ["Be", 0.833, 0.6039, 0.5364], ["O", 0.2428, 0.6923, 0.7459], ["O", 0.6923, 0.9468, 0.9358], ["O", 0.8517, 0.4407, 0.6621], ["O", 0.1608, 0.0359, 0.5998], ["O", 0.584, 0.3888, 0.7806], ["Be", 0.103, 0.4206, 0.8559], ["O", 0.8432, 0.2057, 0.815], ["Hf", 0.1655, 0.1237, 0.7216], ["Be", 0.5147, 0.6548, 0.7158], ["Be", 0.9119, 0.2486, 0.5478], ["O", 0.3795, 0.5958, 0.8371], ["Be", 0.6349, 0.1624, 0.63], ["Hf", 0.0113, 0.7931, 0.5058], ["O", 0.891, 0.334, 0.9843], ["Hf", 0.8697, 0.5809, 0.8907], ["O", 0.1252, 0.6734, 0.9793], ["O", 0.3738, 0.718, 0.6188], ["O", 0.187, 0.8151, 0.5879], ["Be", 0.3972, 0.4788, 0.5346], ["Be", 0.0414, 0.8954, 0.8201], ["O", 0.4845, 0.7372, 0.7523], ["O", 0.2362, 0.4488, 0.7421], ["Be", 0.0505, 0.068, 0.7883], ["O", 0.786, 0.593, 0.581], ["Be", 0.096, 0.9161, 0.5867], ["Be", 0.6911, 0.4247, 0.9072], ["Be", 0.6309, 0.6396, 0.9154], ["O", 0.9756, 0.5817, 0.7811], ["O", 0.5231, 0.9871, 0.5399], ["Be", 0.4918, 0.2007, 0.5879], ["Be", 0.9376, 0.4694, 0.7611], ["O", 0.3859, 0.145, 0.8136], ["Be", 0.5689, 0.7112, 0.787], ["O", 0.0173, 0.3647, 0.7567], ["O", 0.571, 0.286, 0.6202], ["Hf", 0.1771, 0.1963, 0.5775], ["O", 0.0817, 0.0724, 0.4817], ["Be", 0.2076, 0.0025, 0.6422], ["Be", 0.0717, 0.5753, 0.8176], ["Be", 0.9609, 0.5129, 0.6601], ["O", 0.9454, 0.8454, 0.9764], ["O", 0.3711, 0.3754, 0.8115], ["O", 0.3358, 0.9881, 0.8741], ["O", 0.0709, 0.8357, 0.7777], ["O", 0.5775, 0.9691, 0.8617], ["O", 0.9795, 0.7041, 0.9071], ["Be", 0.8815, 0.0798, 0.9016], ["Hf", 0.8782, 0.2489, 0.7555], ["O", 0.0581, 0.6396, 0.4862], ["Be", 0.1171, 0.3922, 0.7268], ["O", 0.7117, 0.7406, 0.8926], ["Be", 0.3164, 0.3412, 0.6871], ["Be", 0.2691, 0.434, 0.7893], ["O", 0.7638, 0.1872, 0.6218], ["O", 0.6695, 0.3417, 0.9439], ["Hf", 0.3495, 0.0019, 0.7774], ["O", 0.813, 0.6406, 0.8346]]}, "definitions": "The barrier for holes is the channel's valence edge less the insulator's, and that for electrons is the insulator's conduction edge less the channel's. By our own rule, the glass's valence edge passes over one filled level for every 20 anions, which in oxides usually puts it 0.2 to 0.7 eV under the highest, and with nitrogen can put it further. Its conduction edge passes over up to as many empty levels that are spread over fewer than ten atoms.", "run_times": ["r²SCAN and HSE06 on the channel's crystal in our DFT code (8 atoms): 279 s on 16 vCPUs (AMD EPYC).", "melt, quench and vibrations of the glass with PET-MAD, 6 runs (132 atoms): 2,787 to 2,950 s each on 4 vCPUs (AMD EPYC).", "r²SCAN relaxation of the glass in our DFT code, 6 runs (132 atoms): 144 to 952 s each on 16 vCPUs (AMD EPYC, Intel Xeon).", "levels of the glass in our DFT code, once with HSE06 and twice with dielectric-dependent PBE0, 6 runs (132 atoms): 293 to 838 s each on 16 vCPUs (AMD EPYC, Intel Xeon).", "melt and quench of the insulator on the channel with PET-MAD, 10 runs (287 atoms): 666 to 1,872 s each on 16 vCPUs (AMD EPYC, Intel Xeon).", "r²SCAN relaxation of the stack in our DFT code, 10 runs (287 atoms): 235 to 512 s each on 16 vCPUs (AMD EPYC, Intel Xeon)."]}